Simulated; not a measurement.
{"formula": "Sc2O3", "space_group": "Ia-3", "property": "the elastic constants, and the bulk, shear and Young's moduli", "method": {"name": "small strains, starting from the crystal as relaxed in revPBE", "program": "our DFT code", "run_in": "revPBE", "as_run": ["Our DFT code strained the relaxed crystal, in revPBE."], "in_general": "The cell is strained slightly along each independent direction, its atoms are relaxed, and the elastic constants are read from the stresses, in the ground state's own method and magnetic order. The moduli are Hill's means for a dense polycrystal at 0 K. They say how a perfect crystal gives at first, and nothing of when it yields or breaks. Our DFT code, VASP or ABINIT gives the forces and stresses, and our own scripts fit the constants to them. Outside our DFT code they also relax the atoms, and they correct VASP's stress for its cutoff."}, "notes": ["Our DFT code strained the relaxed crystal, in revPBE."], "structure": {"cell": {"a": 9.956}, "sites": [["Sc", "8a", 0, 0, 0], ["Sc", "24d", 0.2862, 0, 0.25], ["O", "48e", 0.0955, 0.1413, 0.6313]], "relaxed_in": "revPBE", "starting_structure": "a measured one from the Crystallography Open Database"}, "values": {"bulk_modulus_in_GPa": 158, "shear_modulus_in_GPa": 77, "Young's_modulus_in_GPa": 200}, "notes_on_the_results": {"notes": ["Elastic constants in GPa (atoms relaxed under strains of about 1%): C₁₁ = 255, C₁₂ = 109, C₄₄ = 80.6.", "A polycrystal, by Hill's mean: bulk modulus 158 GPa, shear modulus 77.5 GPa, Young's modulus 200 GPa, Poisson's ratio 0.29."]}, "run_times": {"this_calculation": ["Our DFT code, revPBE relaxation in a fixed cell for the elastic constants, 3 runs (40 atoms, 32 k-points): from 4 s (1 step) to 55 s (5 steps) on 16 vCPUs, summing to 81 s."]}}